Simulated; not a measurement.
{"formula": "MnGaTaO6", "space_group": "P4_2nm", "property": "phonon spectrum", "method": {"name": "harmonic phonons by finite displacements in r²SCAN+U", "program": "The DFT code for the forces and phonopy 4.13 for the dynamical matrices, with our own scripts for the force constants, their interpolation and the sums", "known_error": "In our tests of r²SCAN on magnetic insulators, mostly with a U, the highest optical frequency at Γ, without any longitudinal shift, was typically 1% from the measured one and at worst 35% (17 crystals), and the entropy, which lacks the spins' part, up to 22% too low (4). Those tests had phonopy's usual interpolation, and not this one, which hasn't been tested against measurement. It's least sure for the softest sound waves, which it can make too stiff or too soft, and so for the displacements, above all in layers, chains or molecules."}, "notes": ["The force constants are from frozen waves at 6 distinct wavevectors, on a superlattice that is at least 9 Å across.", "The LO–TO splitting is from Born charges and ε∞ found by perturbation theory with PBEsol+U, on the crystal as relaxed in PBEsol+U, with a U of 3.9 eV on Mn, so the longitudinal modes and the highest frequency are less sure than the rest.", "On a superlattice under 10 Å across the displacements may be off by 5% or more, since it has few of the long waves on which they rest.", "The sums over the modes are given whether or not the crystal survives to each temperature, and leave out anharmonicity, thermal expansion and the spins' part.", "An instability between the calculated wavevectors could be missed, as could a weak one to a uniform strain.", "The Debye temperature is that of a Debye spectrum with the same mean frequency, and can lie far from the usual one, which rests on the sound waves.", "The values leave out spin–orbit coupling.", "The remaining notes are on the crystal's structure and ground state.", "In our tests on oxides, the gap in r²SCAN with a U missed measured ones by 0.5 eV on average, and was about as often too wide as too narrow.", "r²SCAN+U can choose the wrong magnetic order, or give one to a crystal that really has none."], "values": {"has_imaginary_modes": false, "highest_frequency_cm-1": 846, "optical_frequencies_at_gamma_cm-1": [76, 76, 144, 149, 163, 163, 204, 204, 221, 226, 226, 248, 259, 274, 277, 277, 309, 309, 317, 335, 347, 347, 358, 358, 371, 399, 419, 419, 437, 438, 460, 460, 462, 496, 496, 507, 535, 535, 554, 560, 560, 572, 617, 617, 666, 683, 686, 687, 721, 822, 846], "frequencies_at_zone_boundary_cm-1": {"Z": [62, 62, 69, 69, 140, 140, 149, 149, 174, 174, 196, 196, 223, 223, 245, 245, 262, 262, 315, 315, 325, 325, 341, 341, 360, 360, 361, 361, 417, 417, 425, 425, 475, 475, 487, 487, 493, 493, 540, 540, 547, 547, 559, 559, 619, 619, 662, 662, 683, 683, 733, 733, 837, 837], "M": [72, 72, 94, 94, 120, 120, 172, 172, 175, 175, 225, 225, 265, 265, 269, 269, 287, 287, 292, 292, 304, 304, 327, 327, 346, 346, 349, 349, 405, 405, 421, 421, 443, 443, 486, 486, 497, 497, 503, 503, 527, 527, 538, 538, 577, 577, 626, 626, 702, 702, 768, 768, 827, 827], "A": [77, 77, 97, 97, 148, 148, 151, 166, 209, 209, 226, 226, 229, 232, 258, 258, 272, 272, 285, 300, 304, 306, 319, 332, 348, 348, 348, 364, 418, 418, 425, 425, 445, 467, 474, 474, 496, 502, 519, 520, 520, 522, 541, 541, 562, 562, 628, 628, 700, 703, 768, 769, 821, 833], "X": [101, 101, 123, 123, 140, 140, 172, 172, 177, 177, 190, 190, 237, 237, 257, 257, 274, 274, 310, 310, 313, 313, 339, 339, 351, 351, 355, 355, 417, 417, 433, 433, 438, 438, 476, 476, 483, 483, 515, 515, 563, 563, 614, 614, 617, 617, 658, 658, 685, 685, 750, 750, 824, 824], "R": [106, 106, 117, 117, 145, 145, 169, 169, 174, 174, 216, 216, 232, 232, 244, 244, 275, 275, 300, 300, 305, 305, 331, 331, 359, 359, 361, 361, 415, 415, 430, 430, 444, 444, 472, 472, 491, 491, 530, 530, 559, 559, 610, 610, 618, 618, 652, 652, 687, 687, 754, 754, 819, 819]}, "dispersion_cm-1": {"(ζ, 0, 0)": {"ζ = 0": [0, 0, 0, 76, 77, 144, 149, 163, 163, 204, 207, 221, 226, 248, 256, 259, 275, 277, 297, 309, 310, 317, 335, 347, 348, 358, 371, 398, 399, 419, 435, 437, 438, 460, 462, 462, 496, 502, 507, 535, 537, 554, 560, 572, 614, 617, 666, 683, 686, 687, 721, 746, 822, 846], "ζ = 1/4*": [69, 88, 95, 101, 113, 125, 163, 166, 174, 188, 192, 210, 223, 238, 261, 269, 275, 292, 297, 302, 310, 330, 338, 341, 347, 352, 362, 377, 412, 424, 428, 433, 441, 451, 471, 472, 491, 492, 502, 529, 556, 559, 578, 581, 621, 629, 657, 670, 683, 700, 713, 761, 816, 838], "ζ = 1/2": [101, 101, 123, 123, 140, 140, 172, 172, 177, 177, 190, 190, 237, 237, 257, 257, 274, 274, 310, 310, 313, 313, 339, 339, 351, 351, 355, 355, 417, 417, 433, 433, 438, 438, 476, 476, 483, 483, 515, 515, 563, 563, 614, 614, 617, 617, 658, 658, 685, 685, 750, 750, 824, 824]}, "(ζ, ζ, 0)": {"ζ = 0": [0, 0, 0, 76, 77, 144, 149, 163, 163, 204, 207, 221, 226, 248, 256, 259, 275, 277, 297, 309, 310, 317, 335, 347, 348, 358, 371, 398, 399, 419, 435, 437, 438, 460, 462, 462, 496, 502, 507, 535, 537, 554, 560, 572, 614, 617, 666, 683, 686, 687, 721, 746, 822, 846], "ζ = 1/4*": [70, 80, 88, 116, 124, 139, 166, 171, 183, 192, 203, 212, 225, 240, 257, 271, 275, 281, 297, 304, 312, 331, 331, 338, 345, 348, 354, 390, 398, 417, 427, 432, 441, 453, 467, 481, 485, 498, 502, 539, 541, 544, 565, 576, 616, 619, 635, 652, 682, 705, 732, 776, 817, 834], "ζ = 1/2": [72, 72, 94, 94, 120, 120, 172, 172, 175, 175, 225, 225, 265, 265, 269, 269, 287, 287, 292, 292, 304, 304, 327, 327, 346, 346, 349, 349, 405, 405, 421, 421, 443, 443, 486, 486, 497, 497, 503, 503, 527, 527, 538, 538, 577, 577, 626, 626, 702, 702, 768, 768, 827, 827]}, "(0, 0, ζ)": {"ζ = 0": [0, 0, 0, 76, 76, 144, 149, 163, 163, 204, 204, 221, 226, 226, 248, 270, 275, 277, 277, 309, 309, 335, 347, 347, 358, 358, 360, 371, 399, 419, 419, 437, 460, 460, 462, 496, 496, 507, 535, 535, 554, 560, 560, 568, 617, 617, 642, 666, 684, 687, 721, 725, 825, 846], "ζ = 1/4*": [38, 38, 75, 76, 76, 152, 156, 156, 158, 199, 199, 202, 228, 235, 235, 254, 270, 270, 294, 312, 312, 344, 344, 347, 354, 359, 359, 363, 411, 418, 418, 434, 467, 467, 470, 495, 495, 501, 536, 536, 555, 555, 556, 564, 618, 618, 650, 665, 683, 685, 727, 729, 829, 844], "ζ = 1/2": [62, 62, 69, 69, 140, 140, 149, 149, 174, 174, 196, 196, 223, 223, 245, 245, 262, 262, 315, 315, 325, 325, 341, 341, 360, 360, 361, 361, 417, 417, 425, 425, 475, 475, 487, 487, 493, 493, 540, 540, 547, 547, 559, 559, 619, 619, 662, 662, 683, 683, 733, 733, 837, 837]}}, "density_of_states": {"bin_width_cm-1": 50, "percent_of_modes": [0, 4, 7, 9, 7, 9, 11, 5, 9, 9, 6, 6, 5, 5, 2, 2, 4]}, "mean_frequency_cm-1": 398, "mean_frequency_by_element_cm-1": {"Mn": 341, "Ga": 223, "Ta": 165, "O": 475}, "debye_temperature_of_the_mean_frequency_K": 763, "widest_gap_cm-1": 40, "branch_groups": [{"branches": 52, "range_cm-1": [0, 776], "kinetic_energy_percent": {"O": 65, "Ga": 12, "Mn": 11, "Ta": 12}}, {"branches": 2, "range_cm-1": [816, 846], "kinetic_energy_percent": {"O": 97}}], "zero_point_energy_meV_per_atom": 74.0, "vibrational_free_energy_meV_per_atom": {"50 K": 74, "100 K": 73, "200 K": 66, "298 K": 52, "600 K": -24, "1000 K": -179}, "vibrational_entropy_J_per_K_mol_atoms": {"50 K": 0.7, "100 K": 3.3, "200 K": 10.1, "298 K": 16.5, "600 K": 31.1, "1000 K": 43.1}, "isochoric_heat_capacity_J_per_K_mol_atoms": {"50 K": 1.9, "100 K": 6.2, "200 K": 13.8, "298 K": 18.1, "600 K": 22.8, "1000 K": 24.1}, "isochoric_specific_heat_at_298_K_J_per_g_K": 0.407, "mean_on_site_force_constant_N_per_m": {"Mn": 438, "Ga": 243, "Ta": 432, "O": 243}, "rms_displacement_along_one_axis_at_298_K_Å": {"Mn": 0.053, "Ga": 0.062, "Ta": 0.056, "O": 0.068}, "rms_displacement_along_one_axis_at_0_K_Å": {"Mn": 0.034, "Ga": 0.036, "Ta": 0.027, "O": 0.052}, "rms_displacement_by_axis_at_298_K_Å": {"Mn": {"c": 0.048, "perpendicular to c": 0.055}, "Ga": {"c": 0.053, "perpendicular to c": 0.066}, "Ta": {"c": 0.051, "perpendicular to c": 0.059}, "O": {"c": 0.063, "perpendicular to c": 0.071}}}, "structure": {"cell": {"a": 4.565, "c": 8.905}, "sites": [["Mn", "2a", 0, 0, 0], ["Ga", "2a", 0, 0, 0.3319], ["Ta", "2a", 0, 0, 0.6653], ["O", "4c", 0.1912, 0.1912, 0.1617], ["O", "4c", 0.1933, 0.1933, 0.8374], ["O", "4c", 0.2044, 0.2044, 0.5012]], "relaxed_in": "r²SCAN+U (U = 1.7 eV on Mn)", "starting_structure": "a calculated one from the Alexandria database"}, "ground_state": {"method": "r²SCAN+U", "program": "dft", "energy_above_hull_meV_per_atom": 26, "magnetic_order": "antiferromagnetic"}, "notes_on_the_results": {"notes": ["For the interpolation, each force constant, apart from the dipoles' part, which is summed by Ewald's method, is shared among its pair's periodic images, with weights that fall as the seventh power of their distance, and the shares are then adjusted to meet Born and Huang's conditions of rotational invariance and zero stress. That leaves the modes at the superlattice's own wavevectors as they were calculated.", "The optical frequencies at Γ are without the shift of the longitudinal modes, which takes none above the highest.", "The zone's boundary is listed only where a wave doubles the cell. The softest mode there has 66% of its kinetic energy on Ta, 14% on Ga and 11% on O, and moves the atoms mostly perpendicular to c. Ta moves furthest.", "The forces are those of its calculated antiferromagnetic order at 0 K.", "The dispersion's lines are in the reciprocal axes of the conventional cell, and run from Γ up to the wave that doubles the primitive cell. A point with * is interpolated, which is least sure for the lowest branches, and can make a real mode imaginary, or an imaginary one real. At ζ = 0 the longitudinal modes have their shift for that direction. On a superlattice under 10 Å across, a low mode with * can be off by half or more, as one was in our test of HfVGe."]}, "run_times": {"this_property": ["r²SCAN+U single point, 74 runs (spin-polarised): from 19 s (36 atoms, 64 k-points) to 2.2 min (72 atoms, 32 k-points) on 16 vCPUs, summing to 76 min.", "PBEsol+U single point (36 atoms, 32 k-points, spin-polarised): 21 s on 4 vCPUs (AMD EPYC).", "PBEsol+U single point, 2 runs (36 atoms, spin-polarised): 22 s (128 k-points) and 22 s (147 k-points) on 16 vCPUs (AMD EPYC).", "PBEsol+U relaxation (36 atoms, 75 k-points, spin-polarised, 5 steps): 27 s on 16 vCPUs (AMD EPYC).", "PBEsol+U single point with band energies, 2 runs (36 atoms, 147 k-points, spin-polarised): 21 s (bands at 3 k-points) and 36 s (bands at 38 k-points) on 16 vCPUs (AMD EPYC).", "PBEsol+U DFPT permittivity and Born charges with their ground state (36 atoms, 75 k-points, further k-points of its own for the field's response, spin-polarised): 1.9 min on 16 vCPUs (AMD EPYC).", "phonopy, phonon spectrum and thermal properties from given force constants (18 atoms): 3 s on 4 vCPUs (AMD EPYC).", "phonopy, phonon spectrum and thermal properties from given force constants (18 atoms): 11 s on 1 vCPU (Intel Xeon).", "phonopy, phonon density of states from given force constants (18 atoms): 3 s on 1 vCPU (Intel Xeon).", "phonopy, phonon dispersion from given force constants (18 atoms): 1 s on 1 vCPU (Intel Xeon).", "Together these used 21 vCPU-hours."]}}